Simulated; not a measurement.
{"subject": "A step of wet etching: the Si–Si bond of SiH–Si at a corner of a ten-atom cage cut from silicon and capped with H, as on a (111) face, attacked in water by H₂O₂ with HCl, as an oxidant, with 3 further water molecules", "context": "The cluster is a free molecule that stands for one site of silicon, with no lattice to hold it. The etchant is met in the SC-2 clean. Clusters and etchants are crossed systematically, so this needn't be a workable etch, and one step's rate isn't a film's etch rate.", "cluster_smiles": "[SiH2]1[SiH]2[SiH2][SiH]3[SiH2][SiH]1[SiH2][SiH:1]([SiH2]2)[SiH2:2]3", "etchant_smiles": "[OH:3][OH:4].Cl", "numbered_atoms": "1 is the centre, 2 leaves it, and 3 or an atom like it attacks, and parts from 4. Protons on N, O, S and halogens are free to move, so the names are of the starting forms.", "total_charge": 0, "method": {"search": "A learned potential (OrbMol-v2), with a correction for the solvent that we fitted to DFT, searched at random for the complexes, intermediates and saddles, with protons passing directly or by way of the other molecules. It kept only paths on which the named etchant breaks the named bond, though a water may bind the centre too, and which leave the cluster's other bonds whole. So an attack by another of the molecules, on another bond or on a capping group may be faster. Most of that search ran on a quicker network that we taught to copy the potential, which then refined the lowest. A further search sought only a 1,2-shift, in which the oxidant's O binds one end of the bond, and the other end moves on to it as the oxidant splits. All structures are closed shells, so no path by way of radicals, or of the solid's own electrons and holes, was searched.", "structures_and_vibrations": "B3LYP-D4 in PySCF, in a C-PCM continuum of water with SMD's radii (but at least 2 Å for metals), then converged the lowest candidates, followed each saddle downhill to both its ends by relaxations in short steps, and gave the vibrations, by differences of its forces. Its basis is def2-SVP on H to F, and def2-TZVP on heavier atoms without the main groups' f functions, with diffuse functions on N, chalcogens and halogens. Every structure, vibration and energy here is from DFT or beyond. ", "energies": "Final energies are single points by PySCF, in the def2-TZVPD basis with density fitting, in SMD's continuum of water at 25 °C, with SMD18's radii for Br and I and at least 2 Å for each metal. Elements past Kr have def2's scalar-relativistic core potentials, and there is no other relativity, no spin–orbit coupling and no counterpoise correction. The second continuum is C-PCM, with 1.2 times the van der Waals radii (1.32 Å for H, and at least 2.4 Å for metals) and no surface tensions. The values in a vacuum are on the same structures. There most ions with two or more negative charges don't bind their last electrons, which only the basis holds in. CCSD(T) is a composite estimate of its basis limit in a vacuum, with ωB97M-V's solvation energy added: Hartree–Fock in quadruple zeta, MP2's correlation extrapolated from triple and quadruple zeta (both by PySCF), and Psi4's DLPNO-CCSD(T) less its local MP2 in triple zeta, with its normal cut-offs, but for a tight one on pairs and looser ones on triples. The bases are jun-cc-pV(n+d)Z for H, B to F and Al to Cl, cc-pwCVnZ for the d block, and aug-cc-pwCVnZ less its highest diffuse shell for the heavier p block, with core potentials from Cu on. The d block's outer cores and the heavier p block's d shells are correlated, and other cores are frozen. On 14 small reactions of ours, the local approximation was 0.014 eV (0.6% of their mean size) from canonical CCSD(T) on average, and at most 0.04 eV (3%), and bound every complex a little too weakly.", "charges_and_bond_orders": "Charges, Wiberg's bond orders (both in intrinsic atomic orbitals) and frontier levels are ωB97M-V's in SMD. Atoms are numbered by their lines in that point's own structure, and angles are in degrees.", "free_energies": "A free energy adds to each method's energy the zero-point and thermal terms of a rigid rotor and harmonic oscillator, with Grimme's free-rotor entropy for soft modes, at 1 mol/L. Each state is the lowest arrangement that was found for it, with no symmetry number or entropy of conformers, so values are for one bond. Changes of conformer and of hydrogen bonds, the moves of protons away from an intermediate's centre or within the reactants' and products' complexes, and a metal's uptake of water are all taken to be fast.", "barriers_and_rates": "The barrier is the largest rise in free energy along the path, from the separate reactants, their complex, or any intermediate that is reached before that rise's top. B3LYP-D4, with estimated thermal terms, judges which minima off the path are so reached. But where such a minimum seemed deep enough to raise the barrier, and its way in lay within about 30 kJ/mol of that top, ωB97M-V at 25 °C settles it for all methods. Every method's barrier is along the path that is lowest by ωB97M-V, which needn't be its own lowest. Rates are Eyring's, with no tunnelling or recrossing. The continuum is that of pure water at 25 °C at every temperature, which is a rough stand-in for a hot or concentrated bath, and its own entropy is counted in the energy. Bringing molecules together costs a gas's entropy here, so a barrier from the separate reactants probably grows too fast with temperature, by roughly 15 kJ/mol in 100 K, and these rates give no reliable activation energy."}, "known_errors": "These calculations missed their check against measurements, in every method. On 31 measured rates of molecules in water, ωB97M-V's barriers are 13 kJ/mol (17%) off on average, which is over a hundredfold in rate. It orders 49 of 53 clearly different pairs of molecules' rates rightly, but its differences are about as far off as the measured ones are large. Against 19 etch rates of Si, Ge and their compounds, each taken as one site's barrier, it's 27 kJ/mol (30%) off, and orders only 16 of 21 clear pairs rightly, so it doesn't predict selectivities. Its 22 activation energies are 30 kJ/mol (51%) too low on average. No molecule tested an oxidation, fluoride's attack on Si, or any bond of Si or Ge but Si–O, and nothing tested HfO₂, ZrO₂, a low-k film or any III–V compound but AlN. For Si–Si and Si–H bonds, ωB97M-V's barriers are 4 kJ/mol (5%) off on average against five etch rates of silicon, in baths with no oxidant. In our oxidations by peroxides, ωB97M-V is on average 14 kJ/mol (about 12% of the barrier) above CCSD(T) at 100 highest saddles whose O–O is over 1.7 Å, by up to 49, but on average level with it at 292 shorter ones. So a barrier with a long O–O is probably too high, and its choice between two mechanisms with unlike O–O lengths is unreliable. The products' complex is the lowest oxidised form that was found, which may lie further steps beyond the last saddle. In our own tests, three new searches in place of the one, with an earlier and less thorough way of following them up, moved 102 barriers by 4 kJ/mol (6%) on average, 13 of them by over 10, and by at most 26. Converging and vibrating the structures again in a triple-zeta basis on every atom moved 21 smaller cases' barriers by 1.2 kJ/mol (1.4%) on average, and by at most 4. The forces leave out the grid's response. Adding it, on a finer grid, moved 34 structures' free energies by 0.3 kJ/mol on average (0.4% of a typical barrier), and by at most 3.", "separate_reactants": {"about": "The zero of every level is the cluster alone at 1 mol/L, and the etchant together with its waters at 1 mol/L, each in the continuum. That leaves out the coming together of Cl⁻, H₃O⁺ and H₂O₂ from a dilute bath, whose free energy is +42 kJ/mol by ωB97M-V at 1 mol/L, from three waters round each.", "cluster": {"centre": "Si8", "centre's_charge": 0.03, "centre's_neighbours": [{"atoms": "Si8–Si10", "group": "SiH₂(Si), which leaves", "length_ang": 2.347, "bond_order": 0.99, "charge": 0.24}, {"atoms": "Si8–Si7", "group": "SiH₂(Si)", "length_ang": 2.347, "bond_order": 0.99, "charge": 0.24, "angle_from_the_leaving_atom": 109}, {"atoms": "Si8–Si9", "group": "SiH₂(Si)", "length_ang": 2.347, "bond_order": 0.99, "charge": 0.24, "angle_from_the_leaving_atom": 109}, {"atoms": "Si8–H22", "group": "H", "length_ang": 1.492, "bond_order": 0.96, "charge": -0.08, "angle_from_the_leaving_atom": 110}], "highest_filled_eV": -9.508, "lowest_empty_eV": 0.382}, "etchant_with_its_waters": {"molecules": "H₂O₂ + Cl⁻ + H₃O⁺ + 2 H₂O", "highest_filled_eV": -9.955}}, "mechanism": "oxidation in one step", "lowest_path_found": [{"point": "the reactants' complex", "molecules": "Si₁₀H₁₆ + H₂O₂ + Cl⁻ + H₃O⁺ + 2 H₂O", "free_energy_at_25_C_kJ_per_mol": {"ωB97M-V": 30.6, "PBE0-D3(BJ)": 32.9, "r²SCAN-D4": 34.3, "LC-ωPBE-D3(BJ)": 28.0, "ωB97M-V in C-PCM": 35.0}, "energy_without_thermal_terms_by_ωB97M-V_kJ_per_mol": -21.0, "centre": "Si8", "centre's_charge": 0.04, "centre's_neighbours": [{"atoms": "Si8–Si10", "group": "SiH₂(Si), which leaves", "length_ang": 2.346, "bond_order": 0.99, "charge": 0.24}, {"atoms": "Si8–Si7", "group": "SiH₂(Si)", "length_ang": 2.35, "bond_order": 0.99, "charge": 0.24, "angle_from_the_leaving_atom": 107}, {"atoms": "Si8–Si9", "group": "SiH₂(Si)", "length_ang": 2.346, "bond_order": 0.99, "charge": 0.24, "angle_from_the_leaving_atom": 113}, {"atoms": "Si8–H28", "group": "H", "length_ang": 1.492, "bond_order": 0.96, "charge": -0.08, "angle_from_the_leaving_atom": 110}]}, {"point": "saddle 1", "what": "Between the two ends of its descents, Si8–O11 forms, Si10–O11 forms, Si8–Si10 breaks, O11–O12 breaks, H33 moves from O16 to O12 and H39 moves from O11 to O15.", "unstable_mode_per_cm": "452i", "that_mode_mostly_changes": ["O11–O12", "Si8–O11", "Si10–O11"], "free_energy_at_25_C_kJ_per_mol": {"ωB97M-V": 131.4, "PBE0-D3(BJ)": 128.3, "r²SCAN-D4": 103.8, "LC-ωPBE-D3(BJ)": 149.9, "ωB97M-V in C-PCM": 141.5}, "energy_without_thermal_terms_by_ωB97M-V_kJ_per_mol": 76.2, "centre": "Si8", "centre's_charge": 0.02, "centre's_neighbours": [{"atoms": "Si8–Si10", "group": "SiH₂(O)(Si), which leaves", "length_ang": 2.429, "bond_order": 0.8, "charge": 0.45}, {"atoms": "Si8–Si7", "group": "SiH₂(Si)", "length_ang": 2.351, "bond_order": 0.97, "charge": 0.24, "angle_from_the_leaving_atom": 103}, {"atoms": "Si8–Si9", "group": "SiH₂(Si)", "length_ang": 2.34, "bond_order": 0.99, "charge": 0.24, "angle_from_the_leaving_atom": 116}, {"atoms": "Si8–O11", "group": "O(O)(Si)", "length_ang": 2.626, "bond_order": 0.12, "charge": -0.5, "hydrogen_bonds_accepted": 1, "angle_from_the_leaving_atom": 45}, {"atoms": "Si8–H28", "group": "H", "length_ang": 1.494, "bond_order": 0.96, "charge": -0.09, "angle_from_the_leaving_atom": 111}], "other_changing_bonds": [{"atoms": "Si10–O11", "length_ang": 1.93, "bond_order": 0.35}, {"atoms": "O11–O12", "length_ang": 1.589, "bond_order": 0.82}, {"atoms": "O11–H39", "length_ang": 1.566, "bond_order": 0.17}, {"atoms": "O12–H33", "length_ang": 1.068, "bond_order": 0.57}, {"atoms": "O15–H39", "length_ang": 1.03, "bond_order": 0.66}, {"atoms": "O16–H33", "length_ang": 1.42, "bond_order": 0.26}]}, {"point": "the products' complex", "molecules": "Si₁₀H₁₆O + H₃O⁺ + Cl⁻ + 3 H₂O", "free_energy_at_25_C_kJ_per_mol": {"ωB97M-V": -440.8, "PBE0-D3(BJ)": -421.6, "r²SCAN-D4": -429.6, "LC-ωPBE-D3(BJ)": -435.4, "ωB97M-V in C-PCM": -441.8}, "energy_without_thermal_terms_by_ωB97M-V_kJ_per_mol": -495.2, "centre": "Si8", "centre's_charge": 0.66, "centre's_neighbours": [{"atoms": "Si8–Si10", "group": "SiH₂(O)(Si), which leaves", "length_ang": 3.139, "bond_order": 0, "charge": 0.85}, {"atoms": "Si8–Si7", "group": "SiH₂(Si)", "length_ang": 2.345, "bond_order": 0.97, "charge": 0.2}, {"atoms": "Si8–Si9", "group": "SiH₂(Si)", "length_ang": 2.356, "bond_order": 0.96, "charge": 0.19}, {"atoms": "Si8–O11", "group": "O(Si)", "length_ang": 1.683, "bond_order": 0.69, "charge": -0.98, "hydrogen_bonds_accepted": 1}, {"atoms": "Si8–H28", "group": "H", "length_ang": 1.488, "bond_order": 0.92, "charge": -0.12}], "imaginary_modes_counted_as_real_per_cm": ["9i"]}], "barrier": {"at_25_C_kJ_per_mol": {"ωB97M-V": 131.4, "PBE0-D3(BJ)": 128.3, "r²SCAN-D4": 103.8, "LC-ωPBE-D3(BJ)": 149.9, "ωB97M-V in C-PCM": 141.5}, "range_over_the_methods_kJ_per_mol": 46.1, "that_range_as_percent_of_ωB97M-V's_barrier": 35, "by_ωB97M-V_it_runs": "from the separate reactants to saddle 1", "its_parts_by_ωB97M-V_kJ_per_mol": {"energy_in_a_vacuum": 113.1, "the_continuum": -36.9, "zero_point_energy": -0.5, "thermal_enthalpy": 0.3, "minus_T_times_entropy": 55.4}, "the_same_rise_by_the_structures'_B3LYP-D4_kJ_per_mol": 130.8}, "rates": [{"celsius": 25, "barrier_by_ωB97M-V_kJ_per_mol": 131.4, "log10_of_the_rate_per_second_with_1_mol_per_L_of_etchant_with_its_parts_together": {"ωB97M-V": -10.2, "PBE0-D3(BJ)": -9.7, "r²SCAN-D4": -5.4, "LC-ωPBE-D3(BJ)": -13.5, "ωB97M-V in C-PCM": -12.0}}, {"celsius": 80, "barrier_by_ωB97M-V_kJ_per_mol": 142.1, "log10_of_the_rate_per_second_with_1_mol_per_L_of_etchant_with_its_parts_together": {"ωB97M-V": -8.2, "PBE0-D3(BJ)": -7.7, "r²SCAN-D4": -4.1, "LC-ωPBE-D3(BJ)": -10.9, "ωB97M-V in C-PCM": -9.6}}], "rival_saddles": [{"between_the_same_states_as": "saddle 1", "point": "saddle 2", "what": "Between the two ends of its descents, Si8–O12 forms, Si10–O12 forms, Si8–Si10 breaks, O11–O12 breaks and H34 moves from O12 to O16.", "unstable_mode_per_cm": "595i", "that_mode_mostly_changes": ["O11–O12", "Si10–O12", "Si8–O12"], "free_energy_at_25_C_kJ_per_mol": {"ωB97M-V": 144.4, "PBE0-D3(BJ)": 131.1, "r²SCAN-D4": 95.7, "LC-ωPBE-D3(BJ)": 169.6, "ωB97M-V in C-PCM": 145.7}, "energy_without_thermal_terms_by_ωB97M-V_kJ_per_mol": 93.7, "centre": "Si8", "centre's_charge": 0.07, "centre's_neighbours": [{"atoms": "Si8–Si10", "group": "SiH₂(O)(Si), which leaves", "length_ang": 2.463, "bond_order": 0.75, "charge": 0.37}, {"atoms": "Si8–Si7", "group": "SiH₂(Si)", "length_ang": 2.362, "bond_order": 0.95, "charge": 0.26, "angle_from_the_leaving_atom": 98}, {"atoms": "Si8–Si9", "group": "SiH₂(Si)", "length_ang": 2.338, "bond_order": 0.99, "charge": 0.26, "angle_from_the_leaving_atom": 120}, {"atoms": "Si8–O12", "group": "OH(O)(Si)", "length_ang": 2.555, "bond_order": 0.17, "charge": -0.4, "hydrogen_bonds_accepted": 0, "angle_from_the_leaving_atom": 51}, {"atoms": "Si8–H28", "group": "H", "length_ang": 1.489, "bond_order": 0.96, "charge": -0.08, "angle_from_the_leaving_atom": 109}], "other_changing_bonds": [{"atoms": "Si10–O12", "length_ang": 2.178, "bond_order": 0.25}, {"atoms": "O11–O12", "length_ang": 1.694, "bond_order": 0.7}, {"atoms": "O12–H34", "length_ang": 1.041, "bond_order": 0.64}, {"atoms": "O16–H34", "length_ang": 1.532, "bond_order": 0.2}], "other_imaginary_modes_counted_as_real_per_cm": ["25i"]}], "net_reaction": {"about": "That bond's reaction with the neutral reagent, between separate molecules in the continuum with no explicit water, each at 1 mol/L but for water, which is pure. The path's own products may differ from these, as by taking up water. Against eight measured equilibria, ωB97M-V's net reactions are 28 kJ/mol (109%) too favourable for the four in which HF replaces a borate's OH, and 6 (47%) off on average for the rest.", "smiles": "OO + [SiH2]1[SiH]2[SiH2][SiH]3[SiH2][SiH]1[SiH2][SiH]([SiH2]2)[SiH2]3 >> O + O1[SiH2][SiH]2[SiH2][SiH]3[SiH2][SiH]1[SiH2][SiH]([SiH2]2)[SiH2]3", "free_energy_at_25_C_kJ_per_mol": {"ωB97M-V": -463.4, "PBE0-D3(BJ)": -438.4, "r²SCAN-D4": -453.0, "LC-ωPBE-D3(BJ)": -452.1, "CCSD(T)": -468.3, "ωB97M-V in C-PCM": -465.5}, "energy_without_thermal_terms_by_ωB97M-V_kJ_per_mol": -477.6}, "starts_in_the_search": 15362, "doubts": ["Some of these results are doubtful; see the notes after them."], "series": ["A bond at a corner of a ten-atom cage cut from silicon and capped with H, as on a (111) face, in which what changes is the centre's groups", "Si–Si bonds of a centre with H in cages cut from silicon, in which what changes is the site", "MH–M′ in a ten-atom cage, as on a (111) face, in which what changes is the elements", "SiH–Si at a corner of a ten-atom cage cut from silicon and capped with H, as on a (111) face with each etchant"], "structures_ang": {"the separate cluster": ["Si 2.608 -0.470 -0.555", "Si 1.339 -1.629 1.045", "Si -0.480 -2.666 -0.016", "Si -1.821 -1.046 -1.058", "Si -0.543 0.114 -2.649", "Si 1.279 1.159 -1.601", "Si 0.479 2.664 0.014", "Si -0.793 1.516 1.619", "Si 0.545 -0.113 2.651", "Si -2.605 0.468 0.556", "H 3.126 -1.426 -1.574", "H 3.776 0.179 0.103", "H 2.189 -2.660 1.708", "H -1.287 -3.418 0.986", "H 0.016 -3.638 -1.030", "H -2.979 -1.706 -1.727", "H -0.052 -0.833 -3.688", "H -1.392 1.138 -3.322", "H 2.089 1.896 -2.615", "H -0.364 3.701 -0.643", "H 1.624 3.352 0.674", "H -1.299 2.478 2.642", "H -0.253 -0.840 3.678", "H 1.694 0.539 3.339", "H -3.433 -0.253 1.562", "H -3.466 1.494 -0.097"], "the reactants' complex": ["Si 1.298 2.765 -2.656", "Si -0.523 2.096 -1.328", "Si -1.174 -0.014 -2.124", "Si 0.532 -1.577 -1.735", "Si 2.354 -0.911 -3.061", "Si 3.062 1.233 -2.415", "Si 3.721 1.168 -0.162", "Si 1.911 0.506 1.183", "Si 0.221 2.109 0.899", "Si 1.269 -1.643 0.492", "O -1.666 -0.910 3.728", "O -0.285 -0.764 4.095", "Cl -2.211 -3.853 3.554", "O -2.692 -2.896 0.645", "O -1.981 -0.516 1.171", "O -3.787 1.256 0.685", "H 0.886 2.836 -4.086", "H 1.760 4.121 -2.248", "H -1.641 3.070 -1.497", "H -2.475 -0.454 -1.560", "H -1.352 0.101 -3.601", "H 0.080 -2.934 -2.160", "H 1.958 -0.899 -4.498", "H 3.482 -1.873 -2.909", "H 4.214 1.658 -3.264", "H 4.199 2.515 0.260", "H 4.853 0.214 0.002", "H 2.351 0.475 2.607", "H 0.822 3.450 1.158", "H -0.890 1.932 1.868", "H 0.254 -2.238 1.395", "H 2.476 -2.517 0.540", "H -1.825 -0.568 2.169", "H -1.814 -1.911 3.740", "H -2.069 -3.334 0.044", "H -0.347 -0.517 5.036", "H -2.538 -3.314 1.533", "H -3.445 2.139 0.899", "H -2.291 -1.461 0.884", "H -2.711 0.172 0.982", "H -3.985 1.290 -0.266"], "saddle 1": ["Si 1.748 3.073 2.310", "Si -0.347 2.142 1.798", "Si -0.399 -0.040 2.664", "Si 1.297 -1.351 1.710", "Si 3.356 -0.372 2.259", "Si 3.453 1.785 1.336", "Si 3.122 1.742 -0.990", "Si 1.012 0.849 -1.514", "Si -0.602 2.233 -0.535", "Si 1.159 -1.411 -0.637", "O -0.716 -0.961 -0.717", "O -1.746 -1.997 -0.090", "Cl -4.503 0.281 -2.704", "O -2.202 -3.496 -2.243", "O -1.886 -0.987 -3.012", "O -3.736 -0.530 0.185", "H 1.942 3.121 3.787", "H 1.819 4.474 1.805", "H -1.410 2.961 2.454", "H -0.190 0.061 4.139", "H -1.745 -0.642 2.462", "H 1.247 -2.720 2.308", "H 3.539 -0.263 3.735", "H 4.481 -1.197 1.735", "H 4.777 2.409 1.633", "H 4.201 0.953 -1.648", "H 3.217 3.140 -1.503", "H 0.855 0.847 -2.999", "H -1.978 1.839 -0.935", "H -0.414 3.656 -0.944", "H 0.834 -2.734 -1.254", "H 2.668 -1.460 -0.933", "H -2.610 -1.380 0.030", "H -4.021 -0.206 -0.710", "H -1.930 -2.651 -0.833", "H -3.057 -3.952 -2.306", "H -1.528 -4.158 -2.472", "H -2.798 -0.513 -2.928", "H -1.372 -0.837 -2.133", "H -2.070 -1.972 -2.984", "H -3.467 0.265 0.675"], "the products' complex": ["Si 1.831 3.184 -1.416", "Si 2.431 3.102 0.852", "Si 3.936 1.324 1.122", "Si 2.866 -0.701 0.623", "Si 1.960 -0.673 -1.546", "Si 0.661 1.233 -1.997", "Si -1.357 1.254 -0.802", "Si -0.906 1.095 1.494", "Si 0.525 2.828 2.200", "Si 1.202 -1.111 2.229", "O -0.255 -0.434 1.760", "O -2.049 -2.415 1.222", "Cl -4.897 -1.790 -2.340", "O -1.920 -2.359 -2.970", "O -4.261 -1.346 0.619", "O -1.071 -3.601 -0.758", "H 3.064 3.316 -2.240", "H 0.969 4.370 -1.681", "H 3.097 4.377 1.246", "H 5.095 1.528 0.210", "H 4.446 1.278 2.520", "H 3.847 -1.821 0.724", "H 3.094 -0.693 -2.512", "H 1.155 -1.905 -1.767", "H 0.361 1.246 -3.458", "H -2.242 0.137 -1.224", "H -2.058 2.542 -1.060", "H -2.161 1.152 2.291", "H -0.303 4.064 2.108", "H 0.917 2.634 3.623", "H 0.938 -2.563 2.371", "H 1.577 -0.546 3.551", "H -1.645 -2.908 0.383", "H -4.467 -1.458 -0.350", "H -2.870 -2.135 -2.795", "H -1.480 -1.503 -3.088", "H -1.346 -3.128 -1.596", "H -4.212 -0.387 0.761", "H -2.953 -1.968 0.957", "H -1.414 -1.690 1.458", "H -0.104 -3.530 -0.726"], "saddle 2": ["Si -3.839 -1.182 1.559", "Si -2.810 -0.637 -0.482", "Si -2.252 1.642 -0.428", "Si -0.803 2.124 1.355", "Si -1.916 1.587 3.350", "Si -2.379 -0.715 3.338", "Si -0.417 -1.970 3.041", "Si 0.587 -1.512 0.953", "Si -0.955 -2.056 -0.718", "Si 1.162 0.844 1.379", "O 1.001 1.365 -2.100", "O 1.004 0.357 -0.738", "Cl 4.229 -0.020 -4.112", "O 1.112 -0.217 -4.084", "O 3.356 2.330 -2.233", "O 3.190 -0.875 -1.304", "H -5.090 -0.390 1.725", "H -4.206 -2.626 1.572", "H -3.771 -0.884 -1.596", "H -3.514 2.400 -0.192", "H -1.702 2.090 -1.733", "H -0.455 3.575 1.342", "H -1.068 1.932 4.524", "H -3.196 2.339 3.468", "H -3.009 -1.121 4.628", "H -0.763 -3.420 3.041", "H 0.562 -1.721 4.132", "H 1.847 -2.295 0.827", "H -0.343 -1.974 -2.069", "H -1.427 -3.456 -0.513", "H 2.409 1.526 0.960", "H 1.426 0.585 2.842", "H 1.954 1.779 -2.093", "H 1.880 -0.149 -0.981", "H 2.093 -0.254 -4.213", "H 0.989 0.686 -2.889", "H 0.851 -1.119 -3.837", "H 3.779 1.666 -2.832", "H 3.831 2.253 -1.390", "H 3.108 -1.842 -1.302", "H 3.543 -0.646 -2.200"]}, "notes_on_the_results": {"doubts": ["By r²SCAN-D4, saddle 2 is lower than saddle 1, so its own lowest path would cross that one."]}, "run_times": ["search by a learned potential (OrbMol-v2) plus a model of solvation, 3 runs (41 atoms): 469 to 1,232 s each on 32 vCPUs (AMD EPYC, Intel Xeon).", "convergence of saddles, with the descents to their ends, by B3LYP-D4 in C-PCM water, in PySCF, 4 runs (41 atoms): 2,928 to 6,800 s each on 32 vCPUs (AMD EPYC, Intel Xeon).", "relaxation of the lowest candidates by B3LYP-D4 in C-PCM water, in PySCF, 3 runs (41 atoms): 816 to 1,610 s each on 32 vCPUs (AMD EPYC).", "vibrations by B3LYP-D4 in C-PCM water, in PySCF, 17 runs (26 to 41 atoms): 543 to 2,841 s each on 32 vCPUs (AMD EPYC, Intel Xeon).", "def2-TZVPD single points in PySCF, in four functionals in SMD water, and in ωB97M-V also in C-PCM and a vacuum, 6 runs (41 atoms): 1,049 to 2,314 s each on 16 vCPUs (AMD EPYC, Intel Xeon).", "search by a learned potential (OrbMol-v2) plus a model of solvation, 5 runs (15 to 27 atoms): 37 to 351 s each on 16 vCPUs (AMD EPYC, Intel Xeon).", "relaxation of the lowest candidates by B3LYP-D4 in C-PCM water, in PySCF, 2 runs (26 to 27 atoms): 52 to 148 s each on 16 vCPUs (AMD EPYC, Intel Xeon).", "relaxation of the lowest candidates by B3LYP-D4 in C-PCM water, in PySCF, 4 runs (3 to 15 atoms): 17 to 277 s each on 4 vCPUs (AMD EPYC, Intel Xeon).", "vibrations by B3LYP-D4 in C-PCM water, in PySCF, 4 runs (3 to 15 atoms): 7 to 371 s each on 4 vCPUs (AMD EPYC, Intel Xeon).", "def2-TZVPD single points in PySCF, in four functionals in SMD water, and in ωB97M-V also in C-PCM and a vacuum, 5 runs (3 to 26 atoms): 18 to 874 s each on 4 vCPUs (AMD EPYC, Intel Xeon).", "search by a learned potential (OrbMol-v2) plus a model of solvation, 2 runs (3 to 4 atoms): 10 to 60 s each on 4 vCPUs (AMD EPYC).", "def2-TZVPD single points in PySCF, in four functionals in SMD water, and in ωB97M-V also in C-PCM and a vacuum (27 atoms): 681 s on 8 vCPUs (Intel Xeon)."]}